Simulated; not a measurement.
{"formula": "Si", "space_group": "P6_3/mmc", "property": "point defect", "of": {"defect": "Al on Si's site"}, "method": {"name": "HSE06 supercell at one k-point, with the atoms held where r²SCAN left them after a search in PBEsol, and corrected for its size", "program": "VASP 6.6.1, with our DFT code for the band gap and the permittivities, and pydefect 0.10.1 for the correction", "known_error": "Only two deep acceptors' levels were checked, which were 0.06 and 0.13 eV deeper than measured."}, "notes": ["Charges from +1 to −1 were calculated, in a supercell of 48 atoms whose images lie 9.9 Å apart. There, at one mean-value k-point, away from Γ, VASP relaxed six defect structures with PBEsol, and then, with r²SCAN, the best at each charge that the defect held. A relaxation stops, often at its first step in the second functional, once it is predicted to gain under 4 meV more in the first or 8 meV in the second, and that gain is counted. One that runs out of steps may have up to 50 meV left. The size correction (after Kumagai and Oba) uses a static permittivity of 11.4 to 12.3 by axis.", "Only the nearest neighbours are listed, so longer bonds may be left out.", "A shallow level's depth isn't the hybrid's own, since the model takes its mass and permittivity from the study in r²SCAN."], "caution": "Some of these results are doubtful; see the notes after them.", "values": {"host_band_gap_eV": 0.97, "stable_charges": [0, -1], "transition_levels": [{"charges": "0/-1", "above_valence_band_eV": 0.04, "below_conduction_band_eV": 0.93, "kind": "shallow acceptor"}]}, "measured": ["Measured on Si (Fd-3m): defect level above the valence band 68.5 meV (for Al, acceptor, ionisation energy).", "Measured on Si (Fd-3m): defect level above the valence band 68.5 meV, or 0.0685 eV (single crystal, for Al, acceptor).", "Measured on Si (Fd-3m): defect level above the valence band 67 meV (single crystal, for Al, shallow acceptor).", "Measured on Si (phase not stated): defect level above the valence band 0.067 eV (for Al, 4.2 K, acceptor, optical ionisation energy, about 1e16 dopants per cm3, infrared absorption).", "Measured on Si (Fd-3m): defect level above the valence band 0.072 eV (for Al, shallow acceptor).", "Measured on Si (Fd-3m): defect level above the valence band 0.0685 eV (for Al, acceptor, ionization energy)."], "structure": {"cell": {"a": 3.833, "c": 6.341}, "sites": [["Si", "4f", "1/3", "2/3", 0.0631]], "relaxed_in": "r²SCAN", "starting_structure": "a calculated one from the Materials Project"}, "ground_state": {"method": "r²SCAN", "program": "our DFT code", "energy_above_hull_meV_per_atom": 13, "magnetic_order": "none"}, "notes_on_the_results": {"notes": ["VASP then ran HSE06 on two of the defect's structures and on the perfect cell, with the atoms held. Those are the states that were stable in r²SCAN or might become so, and the hybrid hasn't tested any other charge. The valence-band top is the perfect cell's highest level, moved by r²SCAN's step from its k-point to the true top, and the gap of 1.0 eV is HSE06's by our DFT code.", "As the Fermi level rises through the gap, the defect's charge goes from 0 to −1. (0/−1) is shallow: no deeper state of its hole was found, and a hydrogen-like model with a calculated band mass of 0.39 free-electron masses binds it by roughly 0.039 eV. No positive state was found to be stable in the gap.", "Counting from the valence-band top, the study from r²SCAN's energies, in the same gap, has (0/−1) shallow, about 0.039 eV from the valence-band top by a hydrogen-like model.", "At a charge of −1, it has 4 Si at 2.42 Å, where Si had 4 Si at 2.36 Å.", "In HSE06 some of the charge is in a band at a charge of 0, so that state is left out.", "These further numbers aren't settled. A state at a charge of 0 isn't counted, since some of the charge is in a band. If it is counted, then by HSE06's own states, at 0 and −1, (0/−1) lies 0.05 eV inside the valence band. The energy of so spread a hole depends on the cell. At its one k-point, the perfect crystal's highest filled level lies 0.50 eV below the valence-band top, and the hole gains up to 0.14 eV by exchange with itself.", "The remaining notes are on the crystal's structure and ground state.", "Another structure of this formula, a measured one (COD 4104917) in space group Fd-3m, lies 13 meV per atom below the crystal.", "At its size, the gap in r²SCAN is typically 20 to 40% too narrow, by our tests, and can be under half the real one."]}, "run_times": {"this_property": ["Our DFT code, r²SCAN single point (4 atoms, 144 k-points): 10 s on 4 vCPUs (Intel Xeon).", "Our DFT code, HSE06 single point with band energies (4 atoms, 245 k-points, bands at 2 k-points): 12 s on 16 vCPUs (AMD EPYC).", "Our DFT code, r²SCAN single point with band energies (4 atoms, 320 k-points, bands at 4 k-points): 13 s on 4 vCPUs (Intel Xeon).", "Our DFT code, r²SCAN DFPT Γ-point phonons, permittivity and Born charges with their ground state (4 atoms, 320 k-points, 1,568-point k-mesh for the density and further k-points of its own for the field's response): 2.9 min on 4 vCPUs (Intel Xeon).", "pydefect, finite-size charge corrections, 6 runs: 2 s each on 4 vCPUs, summing to 12 s.", "Its runs, timed or not, include those on the perfect crystal, and the semilocal search for the defect's structures."]}}